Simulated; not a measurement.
{"formula": "Na2B2O4(OH)4·6H2O", "space_group": "P-1", "property": "large polarons", "method": {"name": "r²SCAN+rVV10, by Fröhlich's model and Feynman's solution of it, from the band masses, the Born charges and the vibrations at Γ, with the response to a field in r²SCAN", "program": "dft", "known_error": "In our tests on six simple semiconductors and halides, the electrons' coupling lay within 20% of the value that follows from measurements in five (listed by Devreese, arXiv:cond-mat/0004497) and was half of it in CuCl (whose measured phonon we took from memory), and holes, edges of d or f bands and compounds of Pb, Bi or Po weren't tested."}, "notes": ["Masses are in electron masses, at the polar phonons' energy from each band edge, and α is the Fröhlich coupling. The model leaves out short-range forces, which can trap a carrier whatever its α.", "Here k is in the reciprocal vectors of the cell that is given.", "The remaining notes are on the crystal's structure and ground state.", "The gap in r²SCAN+rVV10 is typically 20 to 30% too narrow, by our tests."], "caution": "Some of these results are doubtful; see the notes after them.", "structure": {"cell": {"a": 6.579, "b": 6.925, "c": 7.149, "alpha": 70.27, "beta": 79.7, "gamma": 65.02}, "sites": [["Na", "1a", 0, 0, 0], ["Na", "1d", 0.5, 0, 0], ["H", "2i", 0.009, 0.6703, 0.499], ["H", "2i", 0.0945, 0.1797, 0.2587], ["H", "2i", 0.1215, 0.5332, 0.2], ["H", "2i", 0.2453, 0.9262, 0.3313], ["H", "2i", 0.3337, 0.5916, 0.1596], ["H", "2i", 0.3342, 0.1288, 0.6463], ["H", "2i", 0.3187, 0.9005, 0.6795], ["H", "2i", 0.3178, 0.4698, 0.9212], ["B", "2i", 0.3087, 0.5089, 0.6305], ["O", "2i", 0.0642, 0.5975, 0.6321], ["O", "2i", 0.1877, 0.0509, 0.2115], ["O", "2i", 0.2017, 0.6126, 0.0975], ["O", "2i", 0.2844, 0.0163, 0.7429], ["O", "2i", 0.3672, 0.7094, 0.5354], ["O", "2i", 0.3884, 0.3647, 0.4969], ["O", "2i", 0.3962, 0.3866, 0.8241]], "relaxed_in": "r²SCAN+rVV10", "starting_structure": "a measured one from the Crystallography Open Database"}, "values": {"electron_frohlich_coupling": 6.75, "electron_polaron_binding_meV": null, "electron_polaron_mass_m_e": null, "hole_frohlich_coupling": 16.6, "hole_polaron_binding_meV": null, "hole_polaron_mass_m_e": null, "mean_longitudinal_polar_phonon_meV": 54}, "ground_state": {"method": "r²SCAN+rVV10", "program": "dft", "energy_above_hull_meV_per_atom": 40, "magnetic_order": "none"}, "notes_on_the_results": {"notes": ["ε∞ is 2.23 and ε₀ is 5.05, and 1/ε∞ − 1/ε₀, as a mean over directions, is 0.247. The longitudinal polar modes that screen most lie between 15 and 160 meV. One mean stands for them only roughly.", "Electrons, at the zone-boundary point k = (0.5, 0, 0): the conductivity mass is 2.1, and α uses ⟨√m⟩² = 2.2. Summed over the polar modes, α is 6.75, and with a mean phonon of 53 meV the length √(ħ/2mω) is 5.7 Å. The polaron is bound by 414 meV, and its mass is 35. By direction and band, the masses run from about 1.3 to 4.3 or more, so one mass stands for them only roughly. The polaron's binding and mass count as no value, since so strongly coupled a carrier may well trap itself and hop, which a large polaron's model doesn't describe.", "Holes, at Γ: the conductivity mass is 11, and α uses ⟨√m⟩² = 13. Summed over the polar modes, α is 16.57, and with a mean phonon of 53 meV the length √(ħ/2mω) is 2.3 Å. The polaron is bound by 1710 meV, and its mass is 20000. By direction and band, the masses run from about 6.0 to 31 or more, so one mass stands for them only roughly. The polaron's binding and mass count as no value, since so strongly coupled a carrier may well trap itself and hop, which a large polaron's model doesn't describe. At the zone-boundary point k = (0.5, 0, 0) the valence bands are within 0.03 eV of this edge, which a parabola with that conductivity mass wouldn't be, so the holes' values are rough.", "The remaining notes are on the crystal's structure and ground state.", "Its volume ends 6% smaller than in the measured structure from which it began. The calculation leaves out thermal and zero-point expansion."]}, "run_times": {"this_property": ["r²SCAN+rVV10 finite-difference Γ-point phonons with their ground state (34 atoms, 48 k-points): 19 min on 16 vCPUs (Intel Xeon).", "r²SCAN DFPT permittivity and Born charges with their ground state (34 atoms, 48 k-points, further k-points of its own for the field's response): 9 s on 16 vCPUs (AMD EPYC).", "r²SCAN+rVV10 single point with band energies, 2 runs (34 atoms, 48 k-points, bands at 189 k-points): 15 to 19 s each on 16 vCPUs (Intel Xeon).", "Together these used 5.4 vCPU-hours."]}}